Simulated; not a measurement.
{"material": "amorphous W₆₀Zr₄₀", "nominal_atomic_percent": {"W": 60.0, "Zr": 40.0}, "how_its_cells_were_made": "The learned potential PET-MAD-S 1.6 cooled 6 melts of about 100 atoms (starting temperature 2700 to 2900 K) at 22 to 23 K/ps, with its pressure corrected to DFT's, to 45% of their starting temperature, and then to 300 K in a few ps. VASP, in r²SCAN at one k-point, without spin, then relaxed each glass's atoms and volume at 0 K. So fast a quench leaves more disorder than a real glass has, and the composition may really crystallise or unmix.", "cell": "Number 1 of 6. One cell's values scatter about the glass's.", "atoms_in_the_cell": {"W": 60, "Zr": 40}, "structure": {"method": "A learned potential's quench, relaxed in r²SCAN by VASP.", "cubic_cell_side_angstrom": 12.39, "positions_angstrom": {"W": [[8.94, 8.65, 9.33], [9.9, 11.06, 8.32], [6.43, 0.96, 1.56], [12.08, 6.36, 1.39], [4.78, 5.44, 1.17], [7.93, 11.37, 0.8], [7.26, 8.73, 1.68], [5.52, 11.91, 6.31], [11.43, 8.22, 8.6], [4.51, 10.7, 9.43], [1.0, 11.93, 0.16], [9.45, 9.39, 12.37], [5.36, 7.81, 0.07], [2.19, 9.39, 5.45], [1.41, 11.98, 4.84], [12.36, 5.45, 5.15], [8.9, 0.51, 2.95], [12.08, 12.05, 2.69], [7.21, 4.86, 6.44], [9.62, 7.33, 1.67], [2.96, 11.43, 7.13], [7.28, 5.87, 1.54], [12.16, 9.87, 4.35], [2.57, 3.76, 8.72], [7.2, 7.77, 7.08], [0.94, 7.64, 11.02], [10.24, 5.69, 9.61], [10.44, 1.23, 7.35], [5.75, 8.18, 9.56], [5.83, 5.53, 10.99], [9.03, 11.37, 10.68], [6.59, 11.3, 3.29], [10.82, 12.23, 5.16], [8.37, 4.09, 10.62], [6.85, 9.5, 5.09], [4.2, 10.83, 4.52], [7.6, 6.0, 8.88], [1.25, 7.55, 3.69], [5.47, 6.54, 5.38], [2.64, 6.73, 5.94], [2.0, 11.74, 9.79], [6.85, 9.75, 11.23], [8.79, 1.33, 9.41], [1.7, 2.01, 10.49], [10.71, 11.75, 0.54], [9.04, 3.67, 8.04], [3.95, 0.31, 2.7], [1.64, 1.38, 2.41], [10.97, 7.48, 3.95], [9.78, 5.12, 3.26], [0.07, 7.94, 6.27], [6.43, 4.71, 3.7], [8.25, 11.87, 5.46], [3.91, 3.57, 10.86], [10.93, 7.33, 11.51], [8.16, 3.18, 2.37], [1.84, 4.14, 6.29], [4.75, 2.77, 2.61], [10.69, 2.15, 2.51], [11.62, 3.83, 7.16]], "Zr": [[8.08, 7.15, 4.24], [11.66, 0.34, 10.03], [6.4, 0.37, 10.83], [4.6, 5.99, 8.03], [0.08, 10.79, 7.36], [9.88, 6.25, 6.77], [1.09, 1.37, 7.58], [11.96, 10.03, 10.62], [4.08, 1.19, 8.68], [2.22, 10.31, 2.5], [3.28, 1.5, 5.15], [3.33, 6.52, 10.64], [2.47, 7.09, 1.13], [9.7, 9.33, 6.16], [2.19, 8.79, 8.54], [0.7, 5.98, 8.36], [7.15, 10.71, 8.2], [4.67, 3.71, 6.17], [9.1, 1.62, 12.28], [7.19, 1.5, 7.25], [8.1, 7.03, 11.54], [9.42, 2.99, 5.16], [2.7, 3.6, 0.9], [2.82, 9.62, 11.65], [3.19, 5.03, 3.68], [11.29, 3.07, 9.84], [6.3, 3.26, 0.13], [0.06, 2.2, 4.87], [4.65, 9.0, 6.83], [12.1, 9.19, 1.31], [12.29, 2.06, 0.25], [10.1, 4.6, 0.32], [9.5, 10.05, 3.1], [0.22, 4.13, 2.64], [6.13, 3.41, 9.09], [5.07, 10.6, 1.0], [4.57, 8.1, 3.33], [0.74, 4.89, 11.35], [3.67, 0.75, 12.2], [6.48, 1.74, 4.43]]}}, "density": {"method": "The volume that VASP's r²SCAN gave after the learned potential's quench.", "known_error": "Against 31 measured amorphous metals it was 3% high on average, and its root-mean-square error in a change was 9%.", "g_per_cm3": 12.8}, "resistivity": {"method": "Calculated by the Kubo–Greenwood formula, in r²SCAN without spin, by our plane-wave PAW DFT code, at 500 eV on a shifted 3×3×3 mesh. The formula's delta function is broadened to a half-width of 0.1 eV at 1/e of its height. The conductivity is averaged over the axes. The structure is VASP's relaxed one, with no thermal motion, so the temperature enters only by the Fermi function. Spin–orbit coupling, localisation beyond the cell, and a real sample's impurities, voids and surfaces are left out.", "known_error": "It narrowly missed our bar on 93 measured amorphous metals with under 40% of Mn, Fe and Co. It was about 10% low on average, and the root-mean-square error of the logarithm was 26% (32% among films), against 53% for one constant. By a split made afterwards, the 71 that are based on transition metals give 21% against 28%, with 83% of clearly different pairs in the right order, where our bar is 85%. All ten that measure over 300 µΩ cm came out at 0.4 to 0.7 of that. Only one of the 93 held nitrogen, and none was a boride or phosphide of an early transition metal.", "cautions": ["Some of these results are doubtful; see the notes after them."], "at_300_k_microohm_cm": 151.0, "at_other_broadenings_microohm_cm": {"0.05 eV": 168.0, "0.2 eV": 142.0, "0.4 eV": 137.0}, "notes_on_the_results": {"cautions": ["In this cell, the program found no broadening at which the conductivity is level at 300 K.", "Among the checked alloys that were calculated at 100 to 200 µΩ cm, one constant did as well as this method (22%), so a small difference from another such alloy may not be real."]}}, "density_of_states": {"method": "Our sums over the same levels, in r²SCAN without spin, by our plane-wave PAW DFT code, each broadened by exp(−x²/s²) with s = 0.15 eV, and counting both spins.", "known_error": "It wasn't checked against measurements. A measured Sommerfeld coefficient is larger than the bare one, by the electrons' coupling to vibrations and spins.", "at_the_fermi_level_per_ev_and_atom": 0.82}, "run_times": ["r²SCAN ground state and Kubo–Greenwood sums in our DFT code (100 atoms): 402 s on 16 vCPUs (AMD EPYC)."]}